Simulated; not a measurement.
{"formula": "Bi2Se3", "space_group": "R-3m", "property": "point defect", "of": {"defect": "Tm on Bi's site"}, "method": {"name": "HSE06 supercell at one k-point, with the atoms relaxed from where r²SCAN+rVV10 left them after a search in PBEsol, and corrected for its size, with r²SCAN+rVV10's changes of energy in a larger supercell of 95 atoms, with the 4f electrons of Tm held in the core, as many as Tm³⁺ has", "program": "VASP 6.6.1, with our DFT code for the band gap and the permittivities, and pydefect 0.10.1 for the correction", "known_error": "This sort of defect wasn't checked systematically, but donors' levels deeper than 0.1 eV were 0.3 eV from measured ones on average, and anion vacancies' 0.5 eV; any level at which the 4f shell of Tm gains or loses an electron is missing, and so is any charge that needs one; those tests had no larger supercell and no relaxation in the hybrid."}, "notes": ["Charges from +2 to −2 were calculated, in a supercell of 50 atoms whose images lie 11.0 Å apart. There, at one mean-value k-point, away from Γ, VASP relaxed 24 defect structures with PBEsol, and then, with r²SCAN+rVV10, the best at each charge that the defect held. A relaxation stops, often at its first step in the second functional, once it is predicted to gain under 4 meV more in the first or 8 meV in the second, and that gain is counted. One that runs out of steps may have up to 50 meV left. The size correction (after Kumagai and Oba) uses a static permittivity of 14 to 81 by axis.", "The 4f electrons of Tm are held in the core, so any band edge, level or trapping that they would bring is left out.", "An electron that might trap itself beside it wasn't sought. Only the nearest neighbours are listed, so longer bonds may be left out.", "The remaining notes are on the crystal's structure and ground state.", "Without spin–orbit coupling, the gap in r²SCAN+rVV10 of a compound of Pb, Bi or Po can be far wider than the real one, as it is in PbTe and Bi₂Te₃.", "With spin–orbit coupling a gap in r²SCAN+rVV10 is usually too narrow, so it needn't be nearer the real one than the gap without."], "values": {"host_band_gap_eV": 0.79, "stable_charges": [0], "transition_levels": []}, "structure": {"cell": {"a": 4.144, "c": 29.345}, "sites": [["Bi", "6c", 0, 0, 0.3992], ["Se", "3a", 0, 0, 0], ["Se", "6c", 0, 0, 0.2145]], "relaxed_in": "r²SCAN+rVV10", "starting_structure": "a measured one from the Crystallography Open Database"}, "ground_state": {"method": "r²SCAN+rVV10", "program": "our DFT code", "energy_above_hull_meV_per_atom": 0, "magnetic_order": "none"}, "notes_on_the_results": {"notes": ["VASP then relaxed the perfect cell and two of the defect's structures in HSE06, on the same lattice but without dispersion forces. The perfect cell's atoms moved by up to 0.04 Å, which gained 0.06 eV, and the defect's structures were given the same moves beforehand. The valence-band top is the perfect cell's highest level, moved by r²SCAN's step from its k-point to the true top. The gap of 0.79 eV is HSE06's by our DFT code on r²SCAN's structure, less the 0.03 eV by which relaxing narrowed it at the cell's k-point. Spin–orbit coupling is left out, and may narrow that gap by up to about 1 eV.", "With r²SCAN+rVV10, VASP also relaxed the states that are stable or nearly so in a larger supercell, of 95 atoms whose images lie 14.3 Å apart, and corrected them likewise. That changed their energies by −0.05 eV at 0. HSE06 wasn't run in that cell, and its energies at those charges are given the same changes.", "The defect is neutral at every Fermi level, with no level found in the gap. No positive state was found to be stable in the gap (though the crossing (+2/0) lies only 0.19 eV inside the valence band). No negative state was found to be stable in the gap.", "Counting from the valence-band top, the study from r²SCAN+rVV10's energies, in HSE06's gap of 0.82 eV on r²SCAN's structure, has no level in the gap.", "At a charge of 0, it has 6 Se at 2.83 to 2.88 Å, where Bi had 6 Se at 2.84 to 3.07 Å.", "At a charge of +2 it can rearrange, but the best such structure that was found misses being stable by 0.39 eV where it comes nearest: it has 6 Se at 2.74 to 2.89 Å, where Bi had 6 Se at 2.84 to 3.07 Å, and lies 0.4 Å off the site, and 2 Se atoms have moved 0.9 to 1.0 Å off their sites.", "The defect's own relaxation in HSE06 gained 0.02 eV at +2 and 0.01 eV at 0."]}, "run_times": {"this_property": ["Our DFT code, r²SCAN single point, 2 runs (5 atoms): 5 s (100 k-points) and 8 s (338 k-points) on 4 vCPUs (AMD EPYC).", "Our DFT code, r²SCAN single point with band energies, 3 runs (5 atoms): from 4 s (121 k-points, bands at 4 k-points) to 13 s (200 k-points, bands at 104 k-points) on 4 vCPUs (AMD EPYC), summing to 25 s.", "Our DFT code, HSE06 single point with band energies (5 atoms, 121 k-points, bands at 4 k-points): 66 s on 16 vCPUs (AMD EPYC).", "Our DFT code, r²SCAN DFPT Γ-point phonons, permittivity and Born charges with their ground state (5 atoms, 338 k-points, further k-points of its own for the field's response): 59 s on 16 vCPUs (AMD EPYC).", "pydefect, finite-size charge corrections, 24 runs: 2 to 3 s each on 4 vCPUs, summing to 56 s.", "Its runs, timed or not, include those on the perfect crystal, and the semilocal search for the defect's structures."]}}